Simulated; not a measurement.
{"material": "amorphous SiO₂/largely crystalline HfO₂ with an oxide layer of 50% Pb and 50% Sr", "family": "dipole layers between amorphous silica and largely crystalline hafnia", "design": {"dopant": "Sr", "codopant": "Pb", "share": 50}, "added_cations_1e14_per_cm2": {"Pb": 3.63, "Sr": 3.63}, "method": "Learned potentials made this structure. NEP89 quenched the two films, and PET-MAD relaxed them, and then, with every mass set to 25 u, melted the middle of the stack at 5000 K, held it at 3200 K for 4.5 ps, cooled it to 1400 K in 9 ps and then to 100 K, and relaxed it. r²SCAN at 500 eV (PAW, Γ point, dipole correction) then relaxed it for up to 12 steps, towards 0.12 eV/Å. Atoms tagged 0 stayed where the potentials put them, and those tagged 2 moved as one body. The undoped stacks' and crystalline oxides' values were calculated beforehand in the DFT code, with the same PAW files. A threshold shift is the vacuum step of a blank, which is the same stack with a layer of HfO₂, less this stack's.", "check_against_measurements": "This method missed its check: for six elements, differences between mean shifts were 0.32 V off, where 0.25 was allowed and predicting no change gives 0.44. That supports a large change's direction, and not its size. The other quantities are unchecked. No measured shift was compared for Pb. Measured with Sr alone, in other stacks: the most negative of five caps of unknown dose (Kirsch et al., Applied Physics Letters, 2008), whose shifts were 0.25 to 0.6 V in size (Sivasubramani et al., VLSI Symposium 2007).", "limits": "There is no silicon channel, gate metal or fixed charge, and the layer was put at the interface by hand. The potentials have no explicit long-range electrostatics. PET-MAD's energies favour large dipoles more than r²SCAN's do, so it probably exaggerates differences between layers. The slab's free faces can set its gap. The melt's height is fixed by an assumed volume for each oxide, which the added thickness mostly repeats.", "note": "This is one small glass. Its step scatters from glass to glass by 0.6 to 1.2 V, depending on the layer, so only the mean of many is a prediction. A state's shares are as the DFT code divides it among the atoms, and another division would give other shares.", "zero_of_the_shifts": "The blank only adds HfO₂ to HfO₂, which should shift nothing, yet its vacuum step lies 0.26 ± 0.05 V from that of the stack with no layer, for an unknown cause. So the zero of these shifts is unsure by about that much, and those from the blank were mostly more negative than the measured ones.", "threshold_shift_of_all_cells_V": {"mean": -1.064, "standard_error": 0.081, "cells": 126, "mean_from_the_stack_with_no_layer": -0.791}, "r2SCAN": {"vacuum_step_hafnia_less_silica_eV": -1.623, "slab_gap_eV": 3.757, "highest_filled_state_shares": {"Si": 0.04, "O": 0.96, "Hf": 0.0, "Sr": 0.0, "Pb": 0.0}, "lowest_empty_state_shares": {"Si": 0.03, "O": 0.43, "Hf": 0.09, "Sr": 0.0, "Pb": 0.45}, "threshold_shift_V": -0.218, "largest_force_left_eV_per_angstrom": 0.095, "dopants": {"Pb": {"effective_coordination_number": 3.84, "oxygen_bond_angstrom": 2.408, "share_of_its_oxygens_on_Si": 0.65, "share_of_its_oxygens_on_Hf": 0.59}, "Sr": {"effective_coordination_number": 5.58, "oxygen_bond_angstrom": 2.564, "share_of_its_oxygens_on_Si": 0.63, "share_of_its_oxygens_on_Hf": 0.53}}, "Si_O_Si_bridges": 39, "oxygens_on_one_Si": 19, "O_O_bonds": 0}, "structure_from_the_learned_potentials": {"cell_angstrom": [10.5, 10.5, 30.0], "elements": "Si O O O O Si Si O O O Si O Si O O Si Si O Si Si O O O O O O O Si O O Si O O O O O O O Si O Si Si O O Si O Si O O O O Si O O O O Si O O O Si O O Si O O Si O O Si Si Si O O O O Hf O O Hf Hf O O O O O Hf O O O O O Hf O O O Hf O O O O O O Hf O O Hf Hf Hf O O O O O Hf O O Hf Hf Hf O O Hf O O Hf O O O O Hf Hf O O Hf O Hf O Hf Hf O Hf Hf O Sr Pb O Sr Pb O Pb O O O Sr Sr O Pb O O", "tags": "1111101001001000110101010100110100111100100110101001001000011110010110111121112112111211121211222122111121221212211111122222212121221122221222221111111111111111", "positions_angstrom": [[9.71, 5.779, 9.84], [3.888, 5.74, 16.608], [4.37, 7.778, 12.328], [9.433, 3.81, 15.369], [0.374, 2.234, 17.035], [1.683, 9.349, 6.184], [8.281, 6.946, 12.442], [3.358, 4.165, 8.78], [4.925, 0.256, 5.941], [6.984, 7.852, 12.089], [9.61, 0.079, 6.368], [5.833, 0.377, 8.408], [2.244, 5.78, 16.551], [0.012, 7.313, 9.06], [5.95, 8.423, 5.612], [5.747, 9.278, 8.678], [7.777, 3.173, 9.904], [4.952, 3.246, 14.61], [7.364, 8.308, 6.456], [5.49, 2.693, 10.632], [2.105, 6.207, 8.027], [8.722, 6.944, 15.955], [8.967, 1.576, 6.19], [7.915, 9.434, 15.341], [4.511, 8.769, 7.733], [5.51, 8.957, 10.228], [7.072, 8.589, 8.039], [4.584, 9.181, 6.139], [7.025, 2.056, 10.948], [4.026, 2.066, 10.034], [1.116, 0.447, 8.489], [4.975, 2.919, 12.142], [8.209, 4.13, 6.88], [3.106, 8.949, 5.461], [8.537, 0.562, 18.564], [1.928, 6.698, 12.536], [6.209, 3.817, 9.664], [5.421, 10.129, 12.6], [8.014, 2.541, 7.112], [8.266, 6.064, 8.781], [8.095, 7.07, 17.534], [0.682, 6.831, 7.656], [0.907, 7.991, 6.577], [2.57, 3.089, 13.209], [5.607, 8.717, 11.843], [1.533, 2.036, 8.474], [1.799, 3.019, 17.385], [8.243, 2.182, 8.684], [0.938, 5.203, 10.013], [2.145, 10.183, 7.496], [6.48, 2.259, 6.704], [4.069, 3.655, 13.318], [10.131, 0.107, 7.926], [10.202, 5.732, 7.0], [9.316, 6.702, 11.2], [7.892, 6.78, 6.287], [8.597, 5.654, 7.231], [3.987, 2.076, 7.514], [8.492, 9.428, 6.049], [9.17, 7.896, 13.477], [9.064, 8.324, 15.057], [3.548, 6.182, 10.485], [8.964, 4.202, 10.309], [5.31, 1.259, 7.145], [0.48, 10.253, 5.49], [1.81, 4.215, 16.25], [3.064, 2.584, 8.712], [1.349, 10.481, 10.025], [4.122, 5.256, 12.984], [2.675, 5.5, 9.347], [3.445, 6.465, 12.124], [9.304, 2.813, 16.663], [5.423, 4.26, 19.362], [8.363, 1.557, 16.216], [1.926, 9.277, 22.726], [8.279, 8.63, 17.9], [7.365, 10.402, 17.07], [5.423, 1.124, 19.132], [8.924, 9.277, 22.724], [5.574, 9.682, 19.986], [1.95, 9.775, 20.189], [3.676, 8.95, 24.538], [5.579, 9.351, 17.902], [10.159, 2.76, 20.396], [5.636, 0.71, 16.106], [1.921, 1.304, 22.524], [1.893, 6.181, 19.916], [0.221, 5.248, 20.709], [3.119, 2.077, 17.151], [5.425, 4.025, 22.724], [1.897, 3.764, 18.832], [8.926, 4.028, 22.727], [5.417, 6.071, 20.371], [7.593, 2.755, 20.464], [3.674, 1.258, 24.478], [0.174, 6.51, 24.489], [3.676, 10.389, 23.008], [1.639, 6.31, 17.934], [7.175, 6.508, 24.483], [1.926, 4.028, 22.722], [1.119, 7.963, 20.102], [7.24, 10.383, 20.903], [3.797, 9.969, 20.93], [5.518, 2.59, 20.445], [0.178, 3.699, 24.537], [3.533, 5.439, 20.958], [5.424, 7.804, 24.114], [0.174, 10.391, 23.008], [4.724, 7.458, 17.358], [7.174, 3.699, 24.539], [2.845, 9.562, 18.382], [0.174, 8.952, 24.537], [8.922, 1.305, 22.527], [0.038, 8.863, 15.445], [2.017, 8.674, 14.797], [3.87, 8.617, 15.901], [1.898, 9.483, 13.082], [8.896, 1.182, 20.382], [8.872, 4.364, 19.869], [8.924, 7.805, 24.115], [8.926, 6.556, 22.53], [3.676, 6.508, 24.486], [5.424, 2.553, 24.113], [5.422, 1.304, 22.528], [0.174, 1.258, 24.48], [1.762, 2.705, 20.579], [7.173, 8.95, 24.538], [1.708, 1.132, 19.47], [5.422, 6.552, 22.53], [10.475, 10.31, 20.891], [8.925, 2.553, 24.113], [1.924, 7.806, 24.118], [3.649, 2.694, 20.996], [7.314, 5.327, 20.903], [0.175, 5.143, 23.015], [5.426, 9.275, 22.722], [3.676, 5.142, 23.013], [7.176, 1.257, 24.485], [3.83, 0.038, 16.927], [7.175, 5.14, 23.012], [1.924, 6.556, 22.533], [1.925, 2.553, 24.11], [7.176, 10.391, 23.011], [3.675, 3.699, 24.538], [0.798, 4.757, 13.751], [5.061, 3.44, 16.976], [2.138, 10.434, 15.828], [2.83, 0.849, 11.972], [6.488, 1.165, 13.94], [8.793, 3.585, 17.991], [7.473, 4.914, 15.083], [4.029, 7.055, 19.138], [6.532, 6.636, 17.284], [1.738, 6.628, 15.278], [0.695, 8.43, 11.204], [8.951, 7.994, 20.462], [8.066, 5.522, 13.127], [0.406, 10.29, 17.377], [8.782, 6.178, 18.684], [6.363, 7.863, 20.154]]}, "structure_after_r2SCAN": {"cell_angstrom": [10.5, 10.5, 30.0], "elements": "Si O O O O Si Si O O O Si O Si O O Si Si O Si Si O O O O O O O Si O O Si O O O O O O O Si O Si Si O O Si O Si O O O O Si O O O O Si O O O Si O O Si O O Si O O Si Si Si O O O O Hf O O Hf Hf O O O O O Hf O O O O O Hf O O O Hf O O O O O O Hf O O Hf Hf Hf O O O O O Hf O O Hf Hf Hf O O Hf O O Hf O O O O Hf Hf O O Hf O Hf O Hf Hf O Hf Hf O Sr Pb O Sr Pb O Pb O O O Sr Sr O Pb O O", "tags": "1111101001001000110101010100110100111100100110101001001000011110010110111121112112111211121211222122111121221212211111122222212121221122221222221111111111111111", "positions_angstrom": [[9.708, 5.793, 9.83], [3.704, 5.879, 16.44], [4.379, 7.84, 12.316], [9.225, 3.933, 15.202], [0.177, 2.429, 16.911], [1.683, 9.349, 6.184], [8.189, 7.033, 12.359], [3.358, 4.165, 8.78], [4.925, 0.256, 5.941], [7.007, 8.101, 12.053], [9.61, 0.079, 6.368], [5.833, 0.377, 8.408], [2.065, 5.934, 16.347], [0.012, 7.313, 9.06], [5.95, 8.423, 5.612], [5.747, 9.278, 8.678], [7.776, 3.201, 9.878], [4.732, 3.208, 14.498], [7.364, 8.308, 6.456], [5.478, 2.791, 10.572], [2.105, 6.207, 8.027], [8.594, 7.005, 15.856], [8.967, 1.576, 6.19], [7.773, 9.459, 15.166], [4.511, 8.769, 7.733], [5.45, 8.984, 10.21], [7.072, 8.589, 8.039], [4.584, 9.181, 6.139], [6.992, 2.137, 10.951], [4.046, 2.077, 10.02], [1.116, 0.447, 8.489], [4.966, 3.198, 12.031], [8.209, 4.13, 6.88], [3.106, 8.949, 5.461], [8.174, 0.678, 18.436], [1.874, 6.805, 12.351], [6.231, 3.844, 9.555], [5.275, 10.279, 12.515], [8.014, 2.541, 7.112], [8.266, 6.064, 8.781], [7.903, 7.16, 17.389], [0.682, 6.831, 7.656], [0.907, 7.991, 6.577], [2.459, 3.207, 12.959], [5.559, 8.843, 11.825], [1.533, 2.036, 8.474], [1.592, 3.22, 17.234], [8.243, 2.182, 8.684], [0.932, 5.202, 10.018], [2.145, 10.183, 7.496], [6.48, 2.259, 6.704], [3.944, 3.765, 13.2], [10.131, 0.107, 7.926], [10.202, 5.732, 7.0], [9.276, 6.714, 11.177], [7.892, 6.78, 6.287], [8.597, 5.654, 7.231], [3.987, 2.076, 7.514], [8.492, 9.428, 6.049], [9.161, 7.863, 13.422], [8.96, 8.378, 14.964], [3.595, 6.16, 10.467], [8.975, 4.21, 10.299], [5.31, 1.259, 7.145], [0.48, 10.253, 5.49], [1.625, 4.371, 16.06], [3.064, 2.584, 8.712], [1.34, 10.494, 10.018], [3.996, 5.391, 13.055], [2.675, 5.5, 9.347], [3.415, 6.563, 12.071], [9.105, 2.936, 16.492], [5.06, 4.363, 19.218], [8.296, 1.589, 16.039], [1.569, 9.4, 22.564], [8.079, 8.716, 17.754], [7.196, 10.468, 16.87], [4.923, 1.232, 18.96], [8.568, 9.4, 22.563], [5.233, 9.78, 19.842], [1.616, 9.907, 20.034], [3.32, 9.074, 24.377], [5.374, 9.476, 17.782], [9.812, 2.876, 20.243], [5.489, 0.847, 16.01], [1.565, 1.428, 22.363], [1.578, 6.286, 19.692], [-0.08, 5.346, 20.539], [2.917, 2.282, 17.063], [5.068, 4.148, 22.563], [1.612, 3.965, 18.69], [8.569, 4.152, 22.566], [5.084, 6.193, 20.219], [7.224, 2.866, 20.282], [3.318, 1.381, 24.317], [-0.183, 6.633, 24.327], [3.32, 10.513, 22.846], [1.411, 6.47, 17.704], [6.819, 6.632, 24.322], [1.57, 4.152, 22.561], [0.821, 8.083, 19.885], [6.858, 10.544, 20.745], [3.452, 10.055, 20.792], [5.138, 2.678, 20.284], [-0.179, 3.822, 24.376], [3.184, 5.594, 20.786], [5.068, 7.928, 23.953], [-0.182, 10.515, 22.847], [4.547, 7.596, 17.195], [6.817, 3.822, 24.378], [2.592, 9.749, 18.267], [-0.182, 9.076, 24.376], [8.566, 1.428, 22.366], [-0.102, 8.981, 15.384], [1.881, 8.851, 14.749], [3.706, 8.804, 15.806], [1.79, 9.587, 13.018], [8.547, 1.303, 20.233], [8.537, 4.463, 19.707], [8.568, 7.928, 23.953], [8.57, 6.679, 22.369], [3.32, 6.632, 24.325], [5.068, 2.676, 23.952], [5.066, 1.427, 22.366], [-0.182, 1.382, 24.319], [1.424, 2.881, 20.433], [6.817, 9.073, 24.377], [1.388, 1.292, 19.361], [5.066, 6.675, 22.369], [10.119, 10.42, 20.726], [8.568, 2.677, 23.952], [1.568, 7.929, 23.956], [3.303, 2.863, 20.914], [6.97, 5.434, 20.734], [-0.181, 5.267, 22.854], [5.069, 9.398, 22.561], [3.319, 5.266, 22.851], [6.819, 1.381, 24.323], [3.67, 0.253, 16.896], [6.819, 5.264, 22.851], [1.567, 6.679, 22.372], [1.569, 2.677, 23.949], [6.82, 10.515, 22.849], [3.318, 3.823, 24.376], [0.703, 4.909, 13.49], [4.891, 3.605, 16.853], [1.979, 10.647, 15.751], [2.779, 0.896, 11.904], [6.345, 1.358, 13.834], [8.495, 3.673, 17.805], [7.275, 5.022, 14.946], [3.77, 7.198, 18.939], [6.343, 6.744, 17.11], [1.602, 6.786, 15.066], [0.571, 8.519, 11.18], [8.662, 8.132, 20.296], [7.764, 5.632, 12.972], [0.217, 10.511, 17.215], [8.539, 6.265, 18.56], [6.054, 7.979, 20.013]]}, "run_times": ["melt and quench of 2 cells with the learned potential PET-MAD, 64 runs (160 atoms): 3,573 to 6,079 s each on 4 vCPUs (AMD EPYC, Intel Xeon).", "r²SCAN relaxation, 128 runs (160 atoms): 104 to 586 s each on 16 vCPUs (AMD EPYC, Intel Xeon).", "HSE06 single point, 4 runs (160 atoms): 405 to 635 s each on 16 vCPUs (AMD EPYC)."]}